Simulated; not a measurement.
{"series": "Scattering at Mo(110), with an ordered layer", "what_changes": "the layer", "about": "These values are gathered from the members' own records, and the series may have further members that aren't given here. A pair of members is compared in the methods that have both. The methods disagree on it if two put it in opposite orders, each by more than any stated margin, and it's otherwise too close to tell if one is within that margin. Signs are counted likewise. A percentage is null where the mean size is within the margin. Agreement between methods doesn't show that they're right.", "quantities": [{"quantity": "drift_lost", "methods_and_checks": [{"for": ["flat and bare"], "about": "Plane-wave PAW DFT in the DFT code gave the probabilities with which the face reflects each Bloch state at the Fermi level of a half-infinite crystal into each other one. Boltzmann's equation then gave what that costs a current along the face, with the crystal's own band velocities and one mean free path for all states. Nothing is fitted. Each face is flat, and was relaxed in r²SCAN in its smallest repeat. All methods share those structures. Faces and their endings were chosen by their geometry, and not by their energies. drift_lost is 0 for a face that keeps every electron's velocity along it, and 1 for a diffuse one, and it passes 1 where electrons are turned back. One minus it is the specularity that gives a thick film the same resistivity under Fuchs' boundary condition on this crystal's own Fermi surface. That isn't the one that the free-electron formula would fit, nor the share that keeps its wavevector. The added resistivity times the thickness is for one such face on a film that is much thicker than the mean free path, and doesn't depend on that path. Both are means over the current's directions in the face, unless one is named. A point defect's cross-section is the rise in drift_lost over the flat bare face's, times the area for each defect. The atoms are frozen. Left out are roughness on scales beyond the cell, any conduction by surface states or by a covering layer itself, collisions while an electron lingers at the face, and a thin film's own quantised bands. This method missed its lab check. The main method differed from 14 measured rises in resistivity of thin single-crystal films, of 6 elemental metals, by a factor of 1.8 on average (all too low), with a guessed roughness or cover and the other face diffuse. In the one magnet it was over fourfold too low. It differed from 12 measured effects of covering or roughening a face by a factor of 2.0 on average, and on differences between one metal's covers did hardly better than predicting none. Nearly all of those measurements are from one laboratory. No compound has a firm check. Earlier calculations of scattering at faces missed too. For adsorbates in eight small cells, a cutoff of 570 eV, a thicker slab and a denser self-consistent mesh each moved drift_lost by at most 1.5%, four times the summed k-points by at most 3% (but one bare face's by 7%), and a deeper and finer relaxation by at most 6%. Cells 1.5 times as wide moved it by at most 3% for four rough faces and by +13% for an oxidised one, and raised four lone adsorbates' cross-sections by 0 to 23%. A smearing of 0.2 eV can itself change a face's reflections. Quantum wave packets, in tight-binding models fitted to DFT, were run on wide unrelaxed films 4 to 10 nm thick, with a lifetime of 15 fs. Their rise over the bulk's resistivity was the following multiple of this model's for the same finite film: 1.07 to 1.4 for rough Cu(111) and Cu(100), 1.4 to 1.6 for rough Rh(111), 1.6 to 2.4 for rough Mo(100), 0.8 to 0.9 for flat Cu(111), 1.2 to 1.3 for flat Rh(111), and 1.6 to 1.9 for flat Mo(100). On flat Cu(100) they gave a rise of 2 to 4%, where this model gives under 0.5%."}, {"for": ["an ordered layer of H, with one on each of the face's smallest repeats"], "about": "Plane-wave PAW DFT in the DFT code gave the probabilities with which the face reflects each Bloch state at the Fermi level of a half-infinite crystal into each other one. Boltzmann's equation then gave what that costs a current along the face, with the crystal's own band velocities and one mean free path for all states. Nothing is fitted. Structures were relaxed in r²SCAN (with rVV10 under a sheet), in cells about 1 nm wide, but for steps and ordered layers. A learned potential first relaxed any defects and roughness, and annealed or melted any cover that was laid at random, which may have ordered. All methods share those structures. Faces and their endings were chosen by their geometry, and not by their energies. drift_lost is 0 for a face that keeps every electron's velocity along it, and 1 for a diffuse one, and it passes 1 where electrons are turned back. One minus it is the specularity that gives a thick film the same resistivity under Fuchs' boundary condition on this crystal's own Fermi surface. That isn't the one that the free-electron formula would fit, nor the share that keeps its wavevector. The added resistivity times the thickness is for one such face on a film that is much thicker than the mean free path, and doesn't depend on that path. Both are means over the current's directions in the face, unless one is named. A point defect's cross-section is the rise in drift_lost over the flat bare face's, times the area for each defect. The atoms are frozen. Left out are roughness on scales beyond the cell, any conduction by surface states or by a covering layer itself, collisions while an electron lingers at the face, and a thin film's own quantised bands. This method missed its lab check. The main method differed from 14 measured rises in resistivity of thin single-crystal films, of 6 elemental metals, by a factor of 1.8 on average (all too low), with a guessed roughness or cover and the other face diffuse. In the one magnet it was over fourfold too low. It differed from 12 measured effects of covering or roughening a face by a factor of 2.0 on average, and on differences between one metal's covers did hardly better than predicting none. Nearly all of those measurements are from one laboratory. No compound has a firm check. Earlier calculations of scattering at faces missed too. For adsorbates in eight small cells, a cutoff of 570 eV, a thicker slab and a denser self-consistent mesh each moved drift_lost by at most 1.5%, four times the summed k-points by at most 3% (but one bare face's by 7%), and a deeper and finer relaxation by at most 6%. Cells 1.5 times as wide moved it by at most 3% for four rough faces and by +13% for an oxidised one, and raised four lone adsorbates' cross-sections by 0 to 23%. A smearing of 0.2 eV can itself change a face's reflections. Quantum wave packets, in tight-binding models fitted to DFT, were run on wide unrelaxed films 4 to 10 nm thick, with a lifetime of 15 fs. Their rise over the bulk's resistivity was the following multiple of this model's for the same finite film: 1.07 to 1.4 for rough Cu(111) and Cu(100), 1.4 to 1.6 for rough Rh(111), 1.6 to 2.4 for rough Mo(100), 0.8 to 0.9 for flat Cu(111), 1.2 to 1.3 for flat Rh(111), and 1.6 to 1.9 for flat Mo(100). On flat Cu(100) they gave a rise of 2 to 4%, where this model gives under 0.5%."}], "members": [{"member": "flat and bare", "r²SCAN": 0.099, "PBEsol": 0.106, "LAK": 0.089}, {"member": "an ordered layer of H, with one on each of the face's smallest repeats", "note": "It has one in each 7.0 Å². The layer's amount and order were imposed, and its stability wasn't tested. The layer was given the face's own period, so it can change no wavevector along it, as one with a moiré or with disorder could.", "r²SCAN": 0.102, "PBEsol": 0.107, "LAK": 0.09}], "agreement": {"margin": 0.02, "all methods": {"on_each_member's_sign": {"agree": 2, "disagree": 0}, "on_each_pair's_order": {"agree": 0, "disagree": 0, "too_close_to_tell": 1}}, "PBEsol against r²SCAN": {"on_each_member's_sign": {"agree": 2, "disagree": 0}, "on_each_pair's_order": {"agree": 0, "disagree": 0, "too_close_to_tell": 1}, "mean_difference": 0.006, "mean_absolute_difference_as_percent_of_the_mean_size": 6.0, "mean_absolute_difference_in_changes_between_members_as_percent_of_their_mean_size": null}, "LAK against r²SCAN": {"on_each_member's_sign": {"agree": 2, "disagree": 0}, "on_each_pair's_order": {"agree": 0, "disagree": 0, "too_close_to_tell": 1}, "mean_difference": -0.011, "mean_absolute_difference_as_percent_of_the_mean_size": 10.9, "mean_absolute_difference_in_changes_between_members_as_percent_of_their_mean_size": null}}}]}